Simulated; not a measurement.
{"formula": "Mg0.625V0.375S", "space_group": "Fm-3m", "property": "random alloy", "of": {"alloy": "Mg1-xVxS", "x": 0.375}, "method": {"name": "r²SCAN on a special quasirandom cell of 64 atoms, at 0 K and without the entropy of mixing; the gap is HSE06's without spin–orbit coupling, from that cell's highest filled level to its lowest empty one", "program": "The DFT code, and icet 4.0 for the arrangement", "known_error": "In our tests on 44 magnetic insulators of 3d metals, HSE06 missed the measured gap, mostly an edge of absorption, by 0.7 eV on average, and was usually too wide."}, "notes": ["The gap is that of one small arrangement, whose outermost levels may lie on a few atoms, so it can differ in a larger cell.", "The cell's spins were started in the antiferromagnetic order that was found for VS. No other start was tried, so a lower state may exist, and a real alloy's spins may be disordered. The mixing energy is taken from each end member's own lowest state, which for MgS has no moments.", "Without a U, r²SCAN's gap in a compound with moments on an open d shell can be several times too narrow, or missing.", "r²SCAN can choose the wrong magnetic order for an end member, or give one to a crystal that really has none.", "The distances are means over each shared site's 6 nearest atoms.", "The formation energy is relative to hcp Mg, bcc V and orthorhombic S₈."], "structure": {"cell": {"a": 5.15}, "sites": [[{"Mg": 0.625, "V": 0.375}, "4a", 0, 0, 0], ["S", "4b", 0.5, 0.5, 0.5]], "relaxed_in": "r²SCAN", "starting_structure": "one between the relaxed MgS and VS, both begun in the structure of MgS, which is a measured one from the Crystallography Open Database"}, "values": {"band_gap_eV": 2.88, "mixing_energy_meV_per_atom": 9.2, "interaction_parameter_eV_per_shared_site": 0.078, "formation_energy_eV_per_atom": -1.492, "net_spin_moment_μB_per_atom": 0.0, "mean_sizes_of_spin_moments_in_atomic_spheres_μB": {"V": 2.42}, "density_g_per_cm3": 3.23, "volume_Å3_per_atom": 17.07, "volume_above_vegards_law_percent": 0.7, "mean_nearest_neighbour_distances_Å": {"Mg–S": 2.59, "V–S": 2.56}}, "ground_state": {"method": "r²SCAN", "program": "dft", "energy_above_hull_meV_per_atom": 51}, "notes_on_the_results": {"notes": ["Among measured and predicted phases the hull is of MgS (Fm-3m) and VS (P6_3/mmc), and lies 42 meV per atom below the end members in this structure, from which the mixing energy is taken.", "The structure is the supercell's average, in MgS's symmetry, and the atoms lie up to 0.10 Å from its sites. A learned potential took the relaxation's first steps, and DFT finished it."]}, "run_times": {"this_property": ["r²SCAN single point, 2 runs (2 atoms): 4 s (6×6×6 k-mesh, spin-polarised) and 5 s (1,024 k-points) on 4 vCPUs (Intel Xeon).", "r²SCAN relaxation (2 atoms, 6×6×6 k-mesh, 4 steps): 3 s on 4 vCPUs (Intel Xeon).", "r²SCAN single point with band energies, 3 runs (2 atoms, 6×6×6 k-mesh): from 3 s (bands at 18 k-points) to 4 s (bands at 68 k-points) on 4 vCPUs (Intel Xeon), summing to 10 s.", "The learned potential PET-OMat, first guess at the structure, which DFT may not use (2 atoms): 11 s on 4 vCPUs (AMD EPYC).", "r²SCAN single point, 22 runs: from 3 s (2 atoms, 7×7×7 k-mesh, light settings) to 29 s (8 atoms, 432 k-points, spin-polarised) on 4 vCPUs, summing to 3.0 min.", "r²SCAN single point (64 atoms, 36 k-points, spin-polarised): 3.9 min on 16 vCPUs (Intel Xeon).", "r²SCAN relaxation, 4 runs (spin-polarised): from 6 s (2 atoms, 6×6×6 k-mesh, 4 steps) to 19 s (2 atoms, 14×14×14 k-mesh, 5 steps) on 4 vCPUs, summing to 41 s.", "r²SCAN relaxation, 2 runs (spin-polarised): 15 s (8 atoms, 140 k-points, 7 steps) and 3.9 min (64 atoms, 3×3×3 k-mesh, 5 steps) on 16 vCPUs (Intel Xeon).", "r²SCAN single point with band energies, 4 runs (spin-polarised): from 10 s (8 atoms, 432 k-points, bands at 42 k-points) to 4.6 min (64 atoms, 36 k-points, bands at 44 k-points) on 16 vCPUs (Intel Xeon), summing to 8.6 min.", "r²SCAN single point with band energies (8 atoms, 432 k-points, bands at 10 k-points, spin-polarised): 31 s on 4 vCPUs (Intel Xeon).", "The learned potential PET-OMat, relaxations of the shaken end members, with the choice of their supercell (64 atoms): 65 s on 4 vCPUs (Intel Xeon).", "icet and the learned potential PET-OMat, search for a special quasirandom structure, and its relaxation to start DFT from (64 atoms): 24 s on 4 vCPUs (Intel Xeon).", "HSE06 single point with band energies (64 atoms, 4 k-points, bands at 1 k-point, spin-polarised): 2.0 min on 32 vCPUs (Intel Xeon).", "Together these used 5.9 vCPU-hours.", "Its runs, timed or not, include those on its pure end members."]}}